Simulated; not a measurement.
{"formula": "Sr2Cu3AlGe4", "space_group": "P-4m2", "property": "electron–phonon coupling and superconductivity", "method": {"name": "Harmonic phonons and their coupling to the electrons by linear response in r²SCAN, without spin–orbit coupling, and then the isotropic Eliashberg equations, with an assumed μ* of 0.13, the conventional value (arXiv:cond-mat/9604124), which we take at the phonons' root mean square energy", "program": "dft", "known_error": "In our tests on 39 superconductors it gave 0.3 to 5.5 times the measured transition temperature, and typically 1.3 times, on 20 its λ was typically 1.5 times the value inferred from experiment, and a few metals that hardly superconduct, or don't, got transitions of up to 12 K."}, "notes": ["The mesh of phonons stands for a supercell 12 Å wide. The electrons' smearing of 0.4 eV, with which the phonons were calculated, can hide a weak charge-density wave. For the sums over the Fermi surface, the phonons and their coupling were interpolated onto a much denser mesh.", "With an eighth of the points on the mesh for the Fermi surface, λ comes out within 1%. The full mesh's density of states is within 3% of the converged one. The phonons' own mesh wasn't refined. At q = (0, 0, 0.5), q = (0.5, 0, 0.5) and q = (0.5, 0.5, 0.5) in the reciprocal axes of the cell that is given, where a distortion would double the primitive cell, the phonons are merely interpolated, so an instability there could be missed.", "A transition temperature of zero means that none was found down to 0.1 K."], "structure": {"cell": {"a": 4.183, "c": 10.765}, "sites": [["Sr", "2g", 0, 0.5, 0.2561], ["Cu", "1a", 0, 0, 0], ["Cu", "2g", 0, 0.5, 0.6292], ["Al", "1b", 0.5, 0.5, 0], ["Ge", "1c", 0.5, 0.5, 0.5], ["Ge", "1d", 0, 0, 0.5], ["Ge", "2g", 0, 0.5, 0.8606]], "relaxed_in": "r²SCAN", "starting_structure": "a calculated one from the Alexandria database"}, "values": {"electron_phonon_coupling_lambda": 0.35, "lambda_by_the_element_that_moves": {"Sr": 0.07, "Cu": 0.12, "Al": 0.02, "Ge": 0.14}, "three_lowest_branches_share_of_lambda_percent": 21, "most_strongly_coupled_share_of_the_zone_that_gives_half_of_lambda_percent": 38, "superconducting_temperature_K": 0.0, "superconducting_temperature_at_other_mu_star_K": {"0.10": 0.24, "0.16": 0}, "superconducting_temperature_anisotropic_K": 0.0, "sommerfeld_coefficient_with_phonon_enhancement_mJ_per_K2_per_mol_of_formula_units": 9.1, "states_of_both_spins_at_fermi_level_per_eV_per_atom": 0.29, "plasma_energy_eV": 4.5, "root_mean_square_fermi_speed_1e6_m_per_s": 0.72, "coupling_weighted_logarithmic_mean_phonon_energy_meV": 14, "coupling_weighted_root_mean_square_phonon_energy_meV": 17, "lambda_times_mean_square_phonon_energy_meV2": 98, "phonon_energy_below_which_half_of_lambda_lies_meV": 14, "highest_phonon_energy_meV": 39}, "ground_state": {"method": "r²SCAN", "program": "dft", "energy_above_hull_meV_per_atom": 29, "magnetic_order": "none"}, "run_times": {"this_property": ["r²SCAN single point, 2 runs (10 atoms): 9 s (64 k-points) and 33 s (486 k-points) on 4 vCPUs (Intel Xeon).", "r²SCAN relaxation (10 atoms, 196 k-points, 5 steps): 35 s on 4 vCPUs (Intel Xeon).", "r²SCAN DFPT electron–phonon coupling with its ground state, Boltzmann resistivity and Eliashberg equations (10 atoms, 216 k-points, 8-point q-mesh, 4,096-point fine k- and q-mesh): 27 min on 60 vCPUs (Intel Xeon).", "Together these used 27 vCPU-hours."]}}